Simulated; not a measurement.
{"formula": "NbAsSe3", "space_group": "Pnma", "property": "relaxed structure and formation energy", "method": {"name": "r²SCAN+rVV10", "program": "dft", "known_error": "On crystals of molecules or chains in our tests, it missed measured formation enthalpies by 0.07 eV per atom and volumes by 3% on average. Its competing phases and elements may have used any of our builds. Put on one zero, their energies agreed within 0.13 meV per atom in nine of ten, but about one magnetic run in fifty ended in another state."}, "notes": ["The hull is built from a list of measured and predicted phases of these elements, in the same method. Most of those were relaxed by a learned potential and then loosely by DFT, which in a few left the potential's cell as it was.", "In our tests the cohesive energies of 22 transition metals missed by 0.4 eV per atom on average, and a compound carries its elements' errors in proportion.", "The states at the Fermi level are averaged over about 0.1 eV.", "A label such as Se1 counts that element's sites, in the structure's order.", "The formation energy is relative to bcc Nb, grey As and trigonal Se.", "Our list of phases has no other structure of this formula, so none was compared."], "values": {"formation_energy_eV_per_atom": -0.555, "energy_above_hull_meV_per_atom": 97, "cohesive_energy_eV_per_atom": 4.14, "band_gap_eV": 0.0, "states_at_fermi_level_per_eV_per_atom": 0.33, "unenhanced_sommerfeld_coefficient_mJ_per_K2_per_mol_of_atoms": 0.79, "density_g_per_cm3": 5.38, "volume_Å3_per_atom": 25.0, "magnetic_order": "none", "kind_of_order_is_decided_in_this_method": false, "dimensions_of_bonding": 1, "is_polar": false, "nearest_neighbours_Å": {"As–Se": 2.42, "Nb–Se": 2.59}, "neighbours": {"Nb": "6 Se at 2.59 to 2.83 Å and 2 Nb at 2.90 Å [NbSe₆ octahedron, angles 80 to 112°]", "As": "3 Se (1 at 2.42 and 2 at 2.46 Å) [AsSe₃ trigonal pyramid]", "Se1": "2 As at 2.46 Å (92° apart) and 1 Nb at 2.83 Å", "Se2": "3 Nb (2 at 2.59 and 1 at 2.61 Å)", "Se3": "1 As at 2.42 Å and 2 Nb at 2.69 Å"}, "lowest_mixture_of_other_formulas": [{"formula": "NbSe2", "space_group": "P6_3/mmc", "share_of_atoms": 0.4, "formation_energy_eV_per_atom": -1.009, "structure_is_from": "the Materials Project"}, {"formula": "As2Se3", "space_group": "P2_1/c", "share_of_atoms": 0.333, "formation_energy_eV_per_atom": -0.137, "structure_is_from": "the Materials Project"}, {"formula": "NbAsSe2", "space_group": "P-3m1", "share_of_atoms": 0.267, "formation_energy_eV_per_atom": -0.759, "structure_is_from": "our own calculations"}], "energy_above_that_mixture_meV_per_atom": 97}, "structure": {"cell": {"a": 14.684, "b": 3.554, "c": 9.581}, "sites": [["Nb", "4c", 0.0446, 0.25, 0.0981], ["As", "4c", 0.3083, 0.25, 0.8663], ["Se", "4c", 0.0767, 0.25, 0.3893], ["Se", "4c", 0.0745, 0.25, 0.83], ["Se", "4c", 0.3181, 0.25, 0.6142]], "relaxed_in": "r²SCAN+rVV10", "before_relaxation": {"source": "a calculated one from the Alexandria database", "space_group": "Pnma", "cell": {"a": 14.693, "b": 3.571, "c": 10.352}, "sites": [["Nb", "4c", 0.0458, 0.25, 0.092], ["As", "4c", 0.3094, 0.25, 0.8446], ["Se", "4c", 0.0732, 0.25, 0.3607], ["Se", "4c", 0.0758, 0.25, 0.8428], ["Se", "4c", 0.3158, 0.25, 0.608]]}}, "notes_on_the_results": {"notes": ["DFT reaches this structure both by itself and after a learned potential has taken the relaxation's first steps. No distortion of lower symmetry was looked for, except any that an order of spins or orbitals brings, so the crystal may be unstable against one.", "Through its 6 Se, Nb shares edges with 4 Nb and 2 As. Through its 3 Se, As shares edges with 2 Nb, and corners with 2 As (As–Se–As 92°).", "The strongest bonds, judged by their lengths, form chains, and the shortest contact between those is As–Se at 3.45 Å.", "No lower state came from starting with parallel or opposed spins.", "Without a learned potential's first steps, moments of up to 0.07 μB survive, but gain under 1 meV per atom."]}, "run_times": {"relaxation_and_ground_state": ["The learned potential PET-MAD, first guess at the structure, which DFT may not use (20 atoms): 19 s on 4 vCPUs (AMD EPYC).", "r²SCAN+rVV10 single point, 2 runs (20 atoms, 20 k-points, spin-polarised): 39 to 53 s each on 4 vCPUs (AMD EPYC).", "r²SCAN+rVV10 single point, 18 runs (light settings): from 7 s (20 atoms, 72 k-points) to 39 s (20 atoms, 72 k-points, spin-polarised) on 16 vCPUs (AMD EPYC), summing to 6.8 min.", "r²SCAN+rVV10 relaxation, 7 runs (20 atoms): from 17 s (32 k-points, spin-polarised, 2 steps) to 82 s (84 k-points, spin-polarised, 7 steps) on 16 vCPUs (AMD EPYC), summing to 5.2 min.", "r²SCAN+rVV10 single point with band energies (20 atoms, 84 k-points, bands at 120 k-points): 25 s on 16 vCPUs (AMD EPYC).", "Together these used 3.4 vCPU-hours."]}}